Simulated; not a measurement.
{"formula": "NbZn7", "space_group": "Fm-3m", "property": "relaxed structure and formation energy", "method": {"name": "r²SCAN", "program": "dft", "known_error": "On alloys and other crystals with few anions or none in our tests, it missed measured formation enthalpies by 0.05 eV per atom and volumes by 1.5% on average. Its competing phases and elements may have used any of our builds. Put on one zero, their energies agreed within 0.13 meV per atom in nine of ten, but about one magnetic run in fifty ended in another state."}, "notes": ["A learned potential took the relaxation's first steps, and DFT finished it. No distortion of lower symmetry was looked for, except any that an order of spins or orbitals brings, so the crystal may be unstable against one.", "The hull is built from a list of measured and predicted phases of these elements, in the same method. Most of those were relaxed by a learned potential and then loosely by DFT, which in a few left the potential's cell as it was.", "In our tests the cohesive energies of 22 transition metals missed by 0.4 eV per atom on average, and a compound carries its elements' errors in proportion.", "The states at the Fermi level are averaged over about 0.1 eV.", "A label such as Zn1 counts that element's sites, in the structure's order.", "The formation energy is relative to bcc Nb and hcp Zn.", "Our list of phases has no other structure of this formula, so none was compared."], "values": {"formation_energy_eV_per_atom": -0.043, "energy_above_hull_meV_per_atom": 63, "cohesive_energy_eV_per_atom": 2.14, "band_gap_eV": 0.0, "states_at_fermi_level_per_eV_per_atom": 0.25, "unenhanced_sommerfeld_coefficient_mJ_per_K2_per_mol_of_atoms": 0.59, "density_g_per_cm3": 7.68, "volume_Å3_per_atom": 14.87, "magnetic_order": "none", "dimensions_of_bonding": 3, "is_polar": false, "nearest_neighbours_Å": {"Nb–Zn": 2.76, "Zn–Zn": 2.76}, "neighbours": {"Nb": "12 Zn at 2.76 Å [cuboctahedron]", "Zn1": "12 Zn at 2.76 Å [cuboctahedron]", "Zn2": "2 Nb at 2.76 Å and 10 Zn at 2.76 Å [cuboctahedron]"}, "lowest_mixture_of_other_formulas": [{"formula": "NbZn16", "space_group": "Cmcm", "share_of_atoms": 0.654, "formation_energy_eV_per_atom": -0.055, "structure_is_from": "the Materials Project"}, {"formula": "NbZn3", "space_group": "Pm-3m", "share_of_atoms": 0.346, "formation_energy_eV_per_atom": -0.203, "structure_is_from": "the Materials Project"}], "energy_above_that_mixture_meV_per_atom": 63}, "structure": {"cell": {"a": 7.808}, "sites": [["Nb", "4a", 0, 0, 0], ["Zn", "4b", 0.5, 0.5, 0.5], ["Zn", "24d", 0, 0.25, 0.25]], "relaxed_in": "r²SCAN", "before_relaxation": {"source": "a calculated one from the Alexandria database", "space_group": "Fm-3m", "cell": {"a": 7.922}, "sites": [["Nb", "4a", 0, 0, 0], ["Zn", "4b", 0.5, 0.5, 0.5], ["Zn", "24d", 0, 0.25, 0.25]]}}, "notes_on_the_results": {"notes": ["The relaxed crystal is itself among the listed phases, one from Alexandria.", "No lower state came from starting with parallel or opposed spins."]}, "run_times": {"relaxation_and_ground_state": ["The learned potential PET-MAD, first guess at the structure, which DFT may not use (8 atoms): 11 s on 4 vCPUs (AMD EPYC).", "r²SCAN single point, 8 runs (8 atoms): from 5 s (7×7×7 k-mesh, light settings) to 9 s (7×7×7 k-mesh, spin-polarised, light settings) on 4 vCPUs (AMD EPYC), summing to 56 s.", "r²SCAN single point, 2 runs (16 atoms, spin-polarised, light settings): 7 s (256 k-points) and 9 s (216 k-points) on 16 vCPUs (AMD EPYC).", "r²SCAN relaxation (8 atoms, 7×7×7 k-mesh, 5 steps): 9 s on 4 vCPUs (AMD EPYC).", "r²SCAN single point with band energies (8 atoms, 7×7×7 k-mesh, bands at 72 k-points): 13 s on 4 vCPUs (AMD EPYC).", "Together these used 10 vCPU-minutes."]}}